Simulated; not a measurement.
{"formula": "K3Y3TeS8", "space_group": "R-3m", "property": "band gap", "method": {"name": "HSE06, without phonons or spin–orbit coupling, but for the values that name the coupling", "program": "dft", "known_error": "In our tests on 150 semiconductors to which it gave 1 to 4 eV, HSE06 missed the measured gap by 0.3 eV on average, and was up to about 1 eV too narrow in ionic ones."}, "notes": ["HSE06's band edges were sought on its k-mesh, at points where the ground state's bands lie at or near their edges, and where its own levels pointed to a narrower gap. So a place that symmetry doesn't fix is usually taken from those bands, and is only rough.", "The change that spin–orbit coupling makes to the gap is from HSE06 made self-consistent with it.", "In our tests on 16 gaps under 4 eV, HSE06 with the coupling was 0.2 eV narrower than measured on average, and it can be 1 eV narrower in an ionic crystal.", "Coordinates of k are in the reciprocal axes of the conventional cell."], "structure": {"cell": {"a": 7.959, "c": 22.087}, "sites": [["K", "9d", 0.5, 0, 0.5], ["Y", "9e", 0.5, 0, 0], ["Te", "3a", 0, 0, 0], ["S", "6c", 0, 0, 0.2658], ["S", "18h", 0.1627, 0.8373, 0.0666]], "relaxed_in": "r²SCAN+rVV10", "starting_structure": "a calculated one from the Alexandria database"}, "values": {"band_gap_eV": 2.48, "gap_type": "indirect", "valence_top_at": "near k = (0.25, 0.37, 0.99)", "conduction_bottom_at": "zone-boundary point k = (0, 0, 1.5)", "least_direct_gap_eV": 2.64, "least_direct_gap_at": "zone-boundary point k = (0.5, 0, 0.5)", "band_gap_with_spin_orbit_eV": 2.41, "least_direct_gap_with_spin_orbit_eV": 2.56}, "ground_state": {"method": "r²SCAN+rVV10", "program": "dft", "energy_above_hull_meV_per_atom": 12, "band_gap_eV": 2.09, "band_gap_with_spin_orbit_eV": 2.02, "magnetic_order": "none"}, "run_times": {"this_property": ["HSE06 single point with band energies, 2 runs (15 atoms): 23 s (25 k-points, bands at 4 k-points) and 32 s (16 k-points, bands at 3 k-points) on 16 vCPUs.", "HSE06+SOC single point with band energies (15 atoms, 16 k-points, bands at 3 k-points): 1.9 min on 32 vCPUs (Intel Xeon).", "Together these used 74 vCPU-minutes."]}}